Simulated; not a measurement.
{"formula": "Cs3BiSb2O6", "space_group": "P-3m1", "property": "Mössbauer parameters", "of": {"nucleus": "121Sb"}, "method": {"name": "r²SCAN", "program": "dft", "known_error": "In our tests its isomer shifts missed 16 measured ones by 0.5 mm/s on average, and its quadrupole couplings missed 83 measured ones of various elements, three of them Sb's, by 10% in the median."}, "notes": ["The parameters are for atoms at rest. Velocities are for the γ ray of 37.13 keV. The coupling is eQVzz, for the ground level's tabulated quadrupole moment Q of −543 mb (Stone, IAEA, INDC(NDS)-0833, 2021).", "The isomer shift is against InSb, from the density at the nucleus by a straight line that is fitted to the measured shifts of 16 sites. In our tests that line put InSb itself at +0.47 mm/s, and not at zero. How well it ranks similar crystals hasn't been tested.", "Spin–orbit coupling is left out, which can move the gradients at and beside Bi and Sb. In our tests it moved some heavy elements' by next to nothing, and Bi's in Bi₂Se₃ by over half.", "The remaining notes are on the crystal's structure and ground state.", "The gap in r²SCAN is typically 20 to 30% too narrow, by our tests.", "With spin–orbit coupling a gap in r²SCAN is usually too narrow, so it needn't be nearer the real one than the gap without."], "structure": {"cell": {"a": 6.339, "c": 7.925}, "sites": [["Cs", "1a", 0, 0, 0], ["Cs", "2d", "1/3", "2/3", 0.3316], ["Bi", "1b", 0, 0, 0.5], ["Sb", "2d", "1/3", "2/3", 0.7874], ["O", "6i", 0.1752, 0.8248, 0.6763]], "relaxed_in": "r²SCAN", "starting_structure": "a guess, made by putting other elements into another crystal's structure, and relaxing or resizing it with learned potentials"}, "values": {"sites": {"Sb": {"isomer_shift_mm_per_s": 0.13, "quadrupole_coupling_mm_per_s": 11.55, "Vzz_1e21_V_per_m2": -26.3, "asymmetry": 0, "Vzz_axis": "along c"}}}, "ground_state": {"method": "r²SCAN", "program": "dft", "energy_above_hull_meV_per_atom": 11, "magnetic_order": "none"}, "notes_on_the_results": {"notes": ["By Löwdin's projections, Sb's valence shell holds 1.46 s and 2.11 p electrons, of which the p orbital along the axis of Vzz holds 0.95 electrons, and the two across it 0.58 each on average. These counts move charge from anions to cations, so they compare only between sites with like neighbours, and to about 0.03 electron. In our tests such counts followed large changes of a gradient, but not always those of about 10%. In a few test crystals an s electron was worth about −19 mm/s of shift, and a p electron +1."]}, "run_times": {"this_property": ["r²SCAN single point with electric field gradients (12 atoms, 144 k-points): 19 s on 4 vCPUs (Intel Xeon).", "r²SCAN single point (12 atoms, 144 k-points): 22 s on 4 vCPUs (Intel Xeon).", "Together these used 2.7 vCPU-minutes."]}}